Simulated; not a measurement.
{"material": "Ta(110) on C-ended Ti₃AlC(111) (antiperovskite structure)", "family": "metal films on conducting carbides and nitrides", "design": {"metal": "Ta(110)", "substrate": "Ti3AlC(111):C"}, "interface": "Ta(110) on C-ended Ti₃AlC(111) (antiperovskite structure)", "metal_structure": "bcc", "model": "A clean film on a clean face, at 0 K. It is strained to a common cell with at least six of its atoms to a layer, and never to a smaller one or a multiple of that, even where the two lattices match, so it usually meets the face at many different sites. The work of adhesion is the work to part them, or twice the metal's surface energy if that is less. The contact angle follows from it by the Young–Dupré equation.", "method": "r²SCAN+rVV10 with PAW at 450 eV, in the DFT code. The learned potential PET-MAD searched for the face's reconstruction and the film's placing, and DFT relaxed the lowest that it found, with the ceramic's lower half held and the film's outer layers rigid. There is no dipole correction. Each material's crystal and surface energy, and an insulator's band edges, were calculated once beforehand, and aren't among this design's timed runs.", "check_against_measurements": {"summary": "The work of adhesion was compared with published wetting, mostly read at second hand (Samsonov 1980, Xiao 1996, Nicholas 1998, Frage 2002, and others). Nearly all is of liquid drops, whose works were divided by 0.78, the median ratio of the liquids' measured tensions to the calculated surface energies. Only six pairs on these crystals were scored, too few for a verdict. Changes between Ag, Cu, Co and Ni on TiN were 0.89 J/m² off, against 1.68 for predicting none. The one change of substrate was 2.7 J/m² off, against a single doubtful angle for Co on ZrN, so the least change is supported only for a change of metal. On TiN and TiC, Ag, Cu, Co and Sn came out 0.5 to 1.2 J/m² too high. Pairs that reacted in the laboratory or were disputed were left out, though some are allowed here, such as Co on TiC. The angle was not scored, and the height is unchecked. Those six are all on the rock salt structure. Two that were found later, Cu on Mo₂C and Ag on Ti₂SnC, were missed by 0.1 and 0.2 J/m². The second was calculated to wet fully, so its value is just twice silver's surface energy. The other structures are unchecked, as are films of Sb, Bi and compounds.", "properties": {"work of adhesion": {"bar": "missed, with an error in a change of 1.30 J/m² where at most 0.45 was allowed, on 4 independent changes where 8 were needed", "least_change_taken_as_resolved": "1.5 J/m²"}}}, "warnings": ["This face's ending names its highest atoms, or an ionic crystal's highest cation, which needn't make up its whole outer plane."], "work_of_adhesion_J_per_m2": 5.41, "work_to_part_J_per_m2": 5.41, "work_to_part_before_sides_relax_J_per_m2": 6.13, "work_to_part_by_PET_MAD_J_per_m2": 5.03, "given_back_as_sides_relax_J_per_m2": {"film": 0.28, "ceramic": 0.44}, "contact_angle_degrees": 27, "metal_surface_energy_J_per_m2": 2.86, "ceramic_surface_energy_mean_of_both_faces_J_per_m2": 2.89, "first_layer_above_highest_ceramic_atom_angstrom": 1.23, "first_layer_to_nearest_ceramic_atom": {"Ta–Ti": {"least_angstrom": 2.73, "mean_angstrom": 2.91, "film_atoms": 12, "film_atoms_near_the_least": 12, "near_means_within_angstrom": 0.35}, "Ta–Al": {"least_angstrom": 2.78, "mean_angstrom": 3.24, "film_atoms": 12, "film_atoms_near_the_least": 6, "near_means_within_angstrom": 0.35}, "Ta–C": {"least_angstrom": 2.06, "mean_angstrom": 2.46, "film_atoms": 12, "film_atoms_near_the_least": 9, "near_means_within_angstrom": 0.35}}, "in_the_top_angstrom_of_a_cell_of_the_bare_face": "1 C and 3 Ti", "area_angstrom2": 89.9, "film_principal_strains": [0.0308, -0.0531], "angle_as_laid_between_film_shortest_in_plane_bond_and_face_shortest_repeat_degrees": 0.0, "k_mesh": [5, 2, 1], "crystals": ["Ti₃AlC is indexed in Pm-3m, with a = 4.160 Å, as DFT relaxed it. It started from the Materials Project's entry mp-3271, which PET-MAD relaxed first."], "structure_relaxed_by_PET_MAD": {"cell_angstrom": [[2.942, 5.095, 0.0], [-11.767, 10.191, 0.0], [0.0, 0.0, 27.946]], "elements": ["Ti", "Ti", "Ti", "Ti", "Ti", "Ti", "Ti", "Ti", "Ti", "Al", "Al", "Al", "C", "C", "C", "Ti", "Ti", "Ti", "Ti", "Ti", "Ti", "Ti", "Ti", "Ti", "Al", "Al", "Al", "C", "C", "C", "Ti", "Ti", "Ti", "Ti", "Ti", "Ti", "Ti", "Ti", "Ti", "Al", "Al", "Al", "C", "C", "C", "Ti", "Ti", "Ti", "Ti", "Ti", "Ti", "Ti", "Ti", "Ti", "Al", "Al", "Al", "C", "C", "C", "Ta", "Ta", "Ta", "Ta", "Ta", "Ta", "Ta", "Ta", "Ta", "Ta", "Ta", "Ta", "Ta", "Ta", "Ta", "Ta", "Ta", "Ta", "Ta", "Ta", "Ta", "Ta", "Ta", "Ta", "Ta", "Ta", "Ta", "Ta", "Ta", "Ta", "Ta", "Ta", "Ta", "Ta", "Ta", "Ta", "Ta", "Ta", "Ta", "Ta", "Ta", "Ta", "Ta", "Ta", "Ta", "Ta", "Ta", "Ta"], "positions_angstrom": [[-4.399, 4.254, 5.651], [1.485, 4.254, 5.651], [-7.341, 9.35, 5.651], [-2.943, 6.775, 5.652], [-0.001, 1.68, 5.652], [-5.885, 11.871, 5.652], [-4.43, 9.35, 5.651], [-1.488, 4.254, 5.651], [-10.313, 9.35, 5.651], [-5.885, 6.793, 5.5], [-0.001, 6.793, 5.5], [-8.826, 11.889, 5.5], [-2.942, 8.492, 6.771], [-0.001, 3.397, 6.771], [-8.826, 8.492, 6.771], [-4.41, 7.644, 7.993], [-1.468, 2.549, 7.993], [-7.352, 12.74, 7.993], [-2.941, 10.188, 7.992], [0.0, 5.093, 7.992], [-8.825, 10.188, 7.992], [-7.356, 7.644, 7.992], [-1.473, 7.644, 7.992], [1.469, 2.549, 7.992], [-5.884, 10.19, 7.977], [-2.942, 5.095, 7.977], [-8.826, 15.285, 7.977], [-5.884, 6.794, 9.193], [-0.0, 6.794, 9.193], [-8.826, 11.889, 9.193], [-4.395, 11.02, 10.397], [-1.448, 5.975, 10.408], [-10.277, 11.024, 10.444], [-5.872, 8.456, 10.431], [-2.923, 3.421, 10.392], [-8.795, 13.563, 10.384], [-4.389, 5.981, 10.38], [1.47, 5.934, 10.399], [-7.343, 11.001, 10.313], [-2.936, 8.525, 10.406], [-0.006, 3.379, 10.377], [-8.836, 8.49, 10.351], [-5.902, 10.166, 11.572], [-2.902, 5.181, 11.599], [2.937, 5.037, 11.598], [-4.387, 4.342, 12.695], [1.445, 4.119, 12.72], [-7.494, 9.414, 12.707], [-2.985, 6.871, 12.899], [-0.114, 1.572, 12.846], [-5.986, 11.905, 12.623], [-4.457, 9.498, 12.925], [-1.525, 4.219, 12.821], [-10.404, 9.198, 12.907], [-5.922, 6.953, 12.902], [-0.028, 6.797, 12.857], [-8.922, 11.785, 12.796], [-2.792, 8.769, 13.991], [0.001, 3.341, 13.944], [-8.707, 8.196, 14.098], [-7.582, 12.241, 15.196], [-6.198, 14.809, 15.454], [-8.921, 15.078, 15.386], [-11.679, 15.29, 15.227], [-7.422, 17.605, 15.266], [-10.232, 17.824, 15.337], [-12.983, 18.098, 15.244], [-15.814, 18.316, 15.488], [-11.5, 20.637, 15.376], [-14.236, 20.832, 15.214], [-16.834, 21.59, 15.28], [-15.414, 24.139, 15.252], [-7.15, 10.454, 17.666], [-5.664, 12.983, 17.728], [-8.318, 13.48, 17.696], [-11.051, 13.86, 17.712], [-6.899, 16.061, 17.776], [-9.598, 16.407, 17.745], [-12.316, 16.728, 17.703], [-15.026, 17.066, 17.772], [-10.848, 19.275, 17.723], [-13.586, 19.623, 17.719], [-16.263, 20.118, 17.716], [-14.795, 22.655, 17.666], [-7.777, 11.889, 20.116], [-6.306, 14.437, 20.116], [-9.003, 14.861, 20.116], [-11.7, 15.286, 20.116], [-7.532, 17.409, 20.116], [-10.229, 17.834, 20.116], [-12.926, 18.258, 20.116], [-15.622, 18.683, 20.116], [-11.455, 20.806, 20.116], [-14.151, 21.231, 20.116], [-16.848, 21.655, 20.116], [-15.377, 24.203, 20.116], [-7.164, 10.403, 22.446], [-5.694, 12.951, 22.446], [-8.39, 13.375, 22.446], [-11.087, 13.8, 22.446], [-6.919, 15.923, 22.446], [-9.616, 16.348, 22.446], [-12.313, 16.772, 22.446], [-15.009, 17.197, 22.446], [-10.842, 19.32, 22.446], [-13.538, 19.744, 22.446], [-16.235, 20.169, 22.446], [-14.764, 22.717, 22.446]]}, "structure_relaxed_by_DFT": {"cell_angstrom": [[2.942, 5.095, 0.0], [-11.767, 10.191, 0.0], [0.0, 0.0, 27.946]], "elements": ["Ti", "Ti", "Ti", "Ti", "Ti", "Ti", "Ti", "Ti", "Ti", "Al", "Al", "Al", "C", "C", "C", "Ti", "Ti", "Ti", "Ti", "Ti", "Ti", "Ti", "Ti", "Ti", "Al", "Al", "Al", "C", "C", "C", "Ti", "Ti", "Ti", "Ti", "Ti", "Ti", "Ti", "Ti", "Ti", "Al", "Al", "Al", "C", "C", "C", "Ti", "Ti", "Ti", "Ti", "Ti", "Ti", "Ti", "Ti", "Ti", "Al", "Al", "Al", "C", "C", "C", "Ta", "Ta", "Ta", "Ta", "Ta", "Ta", "Ta", "Ta", "Ta", "Ta", "Ta", "Ta", "Ta", "Ta", "Ta", "Ta", "Ta", "Ta", "Ta", "Ta", "Ta", "Ta", "Ta", "Ta", "Ta", "Ta", "Ta", "Ta", "Ta", "Ta", "Ta", "Ta", "Ta", "Ta", "Ta", "Ta", "Ta", "Ta", "Ta", "Ta", "Ta", "Ta", "Ta", "Ta", "Ta", "Ta", "Ta", "Ta"], "positions_angstrom": [[-4.399, 4.254, 5.651], [1.485, 4.254, 5.651], [-7.341, 9.35, 5.651], [-2.943, 6.775, 5.652], [-0.001, 1.68, 5.652], [-5.885, 11.871, 5.652], [-4.43, 9.35, 5.651], [-1.488, 4.254, 5.651], [-10.313, 9.35, 5.651], [-5.885, 6.793, 5.5], [-0.001, 6.793, 5.5], [-8.826, 11.889, 5.5], [-2.942, 8.492, 6.771], [-0.001, 3.397, 6.771], [-8.826, 8.492, 6.771], [-4.41, 7.644, 7.993], [-1.468, 2.549, 7.993], [-7.352, 12.74, 7.993], [-2.941, 10.188, 7.992], [0.0, 5.093, 7.992], [-8.825, 10.188, 7.992], [-7.356, 7.644, 7.992], [-1.473, 7.644, 7.992], [1.469, 2.549, 7.992], [-5.884, 10.19, 7.977], [-2.942, 5.095, 7.977], [-8.826, 15.285, 7.977], [-5.884, 6.794, 9.193], [0.0, 6.794, 9.193], [-8.826, 11.889, 9.193], [-4.395, 11.056, 10.434], [-1.445, 5.986, 10.422], [-10.288, 11.016, 10.431], [-5.848, 8.481, 10.391], [-2.923, 3.433, 10.402], [-8.818, 13.559, 10.405], [-4.389, 5.977, 10.394], [1.472, 5.939, 10.415], [-7.347, 11.009, 10.345], [-2.933, 8.524, 10.409], [-0.005, 3.385, 10.388], [-8.847, 8.472, 10.354], [-5.898, 10.133, 11.576], [-2.888, 5.202, 11.612], [2.948, 5.049, 11.606], [-4.379, 4.334, 12.704], [1.449, 4.151, 12.754], [-7.5, 9.308, 12.669], [-2.97, 6.889, 12.933], [-0.083, 1.608, 12.856], [-6.053, 11.836, 12.701], [-4.436, 9.512, 12.931], [-1.51, 4.238, 12.846], [-10.404, 9.174, 12.906], [-5.881, 6.946, 12.848], [-0.012, 6.812, 12.844], [-8.916, 11.763, 12.807], [-2.799, 8.801, 14.019], [0.01, 3.376, 13.977], [-8.737, 8.249, 14.072], [-7.519, 12.254, 15.209], [-6.206, 14.906, 15.397], [-8.916, 15.123, 15.357], [-11.683, 15.335, 15.248], [-7.393, 17.648, 15.269], [-10.243, 17.849, 15.342], [-12.996, 18.124, 15.252], [-15.88, 18.393, 15.491], [-11.503, 20.67, 15.348], [-14.174, 20.853, 15.2], [-16.662, 21.878, 15.316], [-15.357, 24.567, 15.219], [-7.109, 10.566, 17.675], [-5.628, 13.101, 17.738], [-8.297, 13.538, 17.696], [-11.032, 13.904, 17.709], [-6.86, 16.116, 17.765], [-9.57, 16.458, 17.735], [-12.29, 16.803, 17.71], [-15.01, 17.158, 17.757], [-10.822, 19.346, 17.717], [-13.549, 19.709, 17.72], [-16.226, 20.219, 17.718], [-14.775, 22.755, 17.696], [-7.739, 11.968, 20.075], [-6.268, 14.515, 20.075], [-8.965, 14.94, 20.075], [-11.661, 15.364, 20.075], [-7.494, 17.488, 20.075], [-10.19, 17.912, 20.075], [-12.887, 18.337, 20.075], [-15.584, 18.761, 20.075], [-11.416, 20.884, 20.075], [-14.113, 21.309, 20.075], [-16.81, 21.734, 20.075], [-15.339, 24.281, 20.075], [-7.126, 10.481, 22.405], [-5.655, 13.029, 22.405], [-8.352, 13.454, 22.405], [-11.048, 13.878, 22.405], [-6.881, 16.001, 22.405], [-9.578, 16.426, 22.405], [-12.274, 16.851, 22.405], [-14.971, 17.275, 22.405], [-10.803, 19.398, 22.405], [-13.5, 19.823, 22.405], [-16.197, 20.248, 22.405], [-14.726, 22.795, 22.405]]}, "notes_on_the_results": {"warnings": ["The ceramic's top, from which the height is taken, is at its highest C, and 0.26 Å above the bare face's. Of the atoms in its outer 1 Å, 3 of 3 C have risen by 0.17 to 0.26 Å, 2 of 2 Al have risen by 0.12 Å and 4 of 9 Ti have sunk by 0.11 to 0.19 Å. The rest have kept their heights within 0.1 Å."]}, "run_times": ["search of a film's placings with PET-MAD (108 atoms): 101 s on 16 vCPUs (Intel Xeon).", "r²SCAN+rVV10 relaxation of a slab, 5 runs (48 to 108 atoms): 47 to 654 s each on 16 vCPUs (AMD EPYC)."]}